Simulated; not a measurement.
{"formula": "C13H10O3", "space_group": "P-1", "property": "relaxed structure and formation energy", "method": {"name": "r²SCAN+rVV10", "program": "dft", "known_error": "On molecular and organic crystals with hydrogen in our tests, none with a Hubbard U, it put 14 formation energies 0.1 eV per atom below their measured enthalpies, and made volumes 5% too small, on average. Its competing phases and elements may have used any of our builds. Put on one zero, their energies agreed within 0.13 meV per atom in nine of ten, but about one magnetic run in fifty ended in another state."}, "notes": ["The hull is built from a list of measured and predicted phases of these elements, in the same method. Most of those were relaxed by a learned potential and then loosely by DFT, which in a few left the potential's cell as it was.", "The formation energy leaves out zero-point energy, which matters with so much hydrogen.", "The cohesive energy is relative to free atoms, and not to free molecules.", "An organic compound can lie far above the hull and still keep, since its bonds change only over high barriers.", "The groups are judged by their atoms' distances, and leave out bonds to metals.", "A label such as C1 counts that element's sites, in the structure's order.", "The formation energy is relative to graphite, H₂ molecules and O₂ molecules.", "Our list of phases has no other structure of this formula, so none was compared.", "In a crystal of molecules, the gap in r²SCAN+rVV10 was typically 35 to 45% narrower than by G₀W₀ in our tests."], "structure": {"cell": {"a": 7.218, "b": 7.439, "c": 9.331, "alpha": 75.53, "beta": 78.72, "gamma": 80.23}, "sites": [["C", "2i", 0.018, 0.1898, 0.056], ["C", "2i", 0.0472, 0.6837, 0.0733], ["C", "2i", 0.0563, 0.4238, 0.3436], ["C", "2i", 0.0761, 0.9173, 0.8101], ["C", "2i", 0.1194, 0.3749, 0.8341], ["C", "2i", 0.1201, 0.5032, 0.6992], ["C", "2i", 0.214, 0.1832, 0.0322], ["C", "2i", 0.2227, 0.6098, 0.1192], ["C", "2i", 0.227, 0.4788, 0.2552], ["C", "2i", 0.2365, 0.9854, 0.2671], ["C", "2i", 0.3275, 0.8745, 0.3957], ["C", "2i", 0.3299, 0.08, 0.1364], ["C", "2i", 0.4125, 0.3955, 0.3084], ["H", "2i", 0.0625, 0.3203, 0.4483], ["H", "2i", 0.2512, 0.5472, 0.6321], ["H", "2i", 0.2729, 0.9306, 0.496], ["H", "2i", 0.2928, 0.7314, 0.4216], ["H", "2i", 0.3542, 0.6517, 0.0499], ["H", "2i", 0.4094, 0.2499, 0.3686], ["H", "2i", 0.4436, 0.4716, 0.3856], ["H", "2i", 0.4824, 0.0794, 0.121], ["H", "2i", 0.4814, 0.8739, 0.3687], ["H", "2i", 0.4688, 0.5995, 0.7841], ["O", "2i", 0.0452, 0.985, 0.2925], ["O", "2i", 0.2442, 0.9353, 0.7731], ["O", "2i", 0.2789, 0.2923, 0.8986]], "relaxed_in": "r²SCAN+rVV10", "before_relaxation": {"source": "a measured one from the Crystallography Open Database", "space_group": "P-1", "cell": {"a": 7.354, "b": 7.516, "c": 9.622, "alpha": 74.24, "beta": 78.39, "gamma": 78.91}, "sites": [["C", "2i", 0.0179, 0.1873, 0.0595], ["C", "2i", 0.0479, 0.6879, 0.0687], ["C", "2i", 0.0589, 0.4355, 0.3368], ["C", "2i", 0.0746, 0.9181, 0.8079], ["C", "2i", 0.1144, 0.3701, 0.8407], ["C", "2i", 0.114, 0.4956, 0.7069], ["C", "2i", 0.2085, 0.1808, 0.038], ["C", "2i", 0.2202, 0.6175, 0.1153], ["C", "2i", 0.2261, 0.4903, 0.2507], ["C", "2i", 0.2333, 0.9869, 0.2692], ["C", "2i", 0.3216, 0.8787, 0.3981], ["C", "2i", 0.3234, 0.0792, 0.1414], ["C", "2i", 0.4105, 0.4108, 0.3048], ["H", "2i", 0.07, 0.342, 0.436], ["H", "2i", 0.232, 0.536, 0.643], ["H", "2i", 0.27, 0.937, 0.482], ["H", "2i", 0.294, 0.746, 0.422], ["H", "2i", 0.334, 0.657, 0.056], ["H", "2i", 0.4059, 0.2819, 0.3624], ["H", "2i", 0.4339, 0.4864, 0.3661], ["H", "2i", 0.46, 0.071, 0.131], ["H", "2i", 0.461, 0.874, 0.38], ["H", "2i", 0.4881, 0.5876, 0.7789], ["O", "2i", 0.0436, 0.9869, 0.2941], ["O", "2i", 0.2391, 0.9345, 0.773], ["O", "2i", 0.2729, 0.2893, 0.9056]]}}, "values": {"formation_energy_eV_per_atom": -0.217, "energy_above_hull_meV_per_atom": 202, "cohesive_energy_eV_per_atom": 5.3, "band_gap_eV": 3.06, "gap_is_direct": true, "least_direct_gap_eV": 3.06, "density_g_per_cm3": 1.51, "volume_Å3_per_atom": 9.07, "magnetic_order": "none", "covalent_groups_of_non_metals_per_formula_unit": {"C13H10O3": 1}, "dimensions_of_bonding": 0, "is_polar": false, "nearest_neighbours_Å": {"C–H": 1.08, "C–O": 1.22, "C–C": 1.36}, "neighbours": {"C1, C2 and C9": "3 C at 1.38 to 1.50 Å", "C3, C6, C8 and C12": "1 H at 1.08 to 1.09 Å and 2 C at 1.36 to 1.40 Å (C–C–C 115 to 122°)", "C4": "2 O at 1.22 and 1.41 Å and 1 C at 1.42 Å", "C5, C7 and C10": "2 C at 1.36 to 1.48 Å and 1 O at 1.35 to 1.38 Å", "C11 and C13": "3 H at 1.09 to 1.10 Å and 1 C at 1.48 to 1.50 Å", "H1, H2, H3, H4, H5, H6, H7, H8, H9 and H10": "1 C at 1.08 to 1.10 Å", "O1 and O3": "2 C at 1.35 to 1.41 Å (106 to 124° apart)", "O2": "1 C at 1.22 Å"}, "lowest_mixture_of_other_formulas": [{"formula": "C", "share_of_atoms": 0.462}, {"formula": "H2O", "space_group": "R-3", "share_of_atoms": 0.346, "formation_energy_eV_per_atom": -1.067, "structure_is_from": "the Materials Project"}, {"formula": "CH4", "space_group": "I-43m", "share_of_atoms": 0.192, "formation_energy_eV_per_atom": -0.258, "structure_is_from": "the Materials Project"}], "energy_above_that_mixture_meV_per_atom": 202}, "measured": ["Measured at 170 K: a = 7.354 Å, b = 7.516 Å, c = 9.622 Å, α = 74.24°, β = 78.39° and γ = 78.91° (Kapdi et al., RSC Advances, 2013; COD 7239235). The relaxed volume is 4.9% smaller. In the measured cell, the relaxed fractional coordinates put every atom but H within 0.11 Å of its measured place, and every H within 0.23 Å. A measured place of H is often rough, above all where it was found with X-rays, which hardly see H and put it too near the atom that it is bonded to."], "notes_on_the_results": {"notes": ["DFT reaches this structure both by itself and after a learned potential has taken the relaxation's first steps. No distortion of lower symmetry was looked for, except any that an order of spins or orbitals brings, so the crystal may be unstable against one.", "The strongest bonds, judged by their lengths, form separate C₁₃H₁₀O₃ groups, and the shortest contact between those is H–H at 2.10 Å. Between atoms other than H it is O–O at 3.22 Å.", "No moments survive from a start with parallel spins.", "The band gap is direct, at the zone-boundary point k = (0.5, 0.5, 0.5). The conduction bands are as low at a point near k = (0.25, 0.48, 0.43), to within 0.01 eV. Here k is in the reciprocal axes of the conventional cell."]}, "run_times": {"relaxation_and_ground_state": ["The learned potential PET-MAD, first guess at the structure, which DFT may not use (52 atoms): 33 s on 4 vCPUs (AMD EPYC).", "r²SCAN+rVV10 single point, 2 runs (52 atoms, 18 k-points, spin-polarised): 10 to 14 s each on 16 vCPUs (AMD EPYC).", "r²SCAN+rVV10 relaxation, 4 runs (52 atoms): from 10 s (24 k-points, 2 steps) to 30 s (18 k-points, 17 steps) on 16 vCPUs (AMD EPYC), summing to 89 s.", "r²SCAN+rVV10 single point with band energies, 2 runs (52 atoms, 24 k-points): 14 s (bands at 33 k-points) and 18 s (bands at 91 k-points) on 16 vCPUs (AMD EPYC).", "Together these used 41 vCPU-minutes."]}}